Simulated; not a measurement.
{"property": "core-level binding energies and their shifts (XPS)", "surface": "amorphous SiO₂ with 4.1 OH per nm²", "species": "C4F6 (hexafluorobutadiene), adsorbed whole. No atom of it is within bonding distance of the surface. It accepts 1 hydrogen bond.", "structure_from": "r²SCAN+rVV10 in our DFT code relaxed it, after a search with a learned potential. It's the lowest structure found in which the adsorbate stays whole, and its reactions, which may lead lower, weren't searched for. In that functional it lies at -0.74 eV from the clean slab and the free adsorbate.", "series": ["Core levels after adsorption of the fluorocarbons on amorphous SiO₂ with 4.1 OH per nm², changing the carbon frame", "Core levels after adsorption of C4F6 on hydroxylated amorphous oxides, changing the oxide", "Core levels after adsorption of C4F6 on hydroxylated SiO₂, changing its form and face", "Core levels after adsorption of C4F6 on the metals, nitrides and oxides that meet in selective deposition, changing the surface", "Core levels after adsorption of C4F6 on amorphous SiO₂, changing how the surface is ended"], "slab": "The slab was cut from a glass that the learned potential PET-MAD-S 1.6 quenched from the melt, and that r²SCAN+rVV10 relaxed to zero stress. Its lower part is held, and the cut bonds there are capped with H or OH. That potential chose which silanols to condense, and annealed the top, and r²SCAN+rVV10 then chose among several forms. Here its cell has 60 O, 29 Si, 12 H, 6 F and 4 C in all, on 1.45 nm², which makes 0.69 of the added species per nm². This is one patch of 1.5 nm² of one glass, whose sites differ from each other and from other patches'. It has strained small rings, and hollows about 5 Å deep. The clean face is metastable, as a rearranged form of a slab of 101 atoms lies about 1.6 eV lower in r²SCAN+rVV10.", "definition": "A binding energy is the energy that takes one electron out of that atom's core shell, with the other electrons relaxed and the nuclei held, as in the main line of an X-ray photoelectron spectrum (XPS). It counts from the clean face's vacuum level, with the substrate's own lines held where they are on the clean face, as spectra are aligned in practice. A measured spectrum counts from the sample's Fermi level, and so lies several eV lower, so it's the distances between the lines here, the substrate's included, that compare with one. A shift is this line less the other, so that a positive one is a higher binding energy. Its initial-state part is the change in the depth of the shell's Kohn–Sham level without a hole, and its final-state part is the rest, which is negative where the hole is better screened. Satellites, multiplets and vibrations are left out.", "method": "Plane-wave PAW DFT in VASP 6.6.1, in r²SCAN, HSE06 and PBEsol, all on that one structure, with a cutoff of 450 eV, real-space projectors, Gaussian smearing of 0.05 eV, the Γ point, and the Coulomb kernel cut off across the vacuum. The PAW files are O, Si_GW, H, F and C. Each energy is the difference of two self-consistent total energies, with and without the hole (ΔSCF). The hole is spherical and has no spin, and the rest of the core is frozen. The runs have no spin. The electron leaves the slab. Our own classical correction turns the thin slab, with a hole in every cell, into a thick solid with one hole. It treats the hole as a charge in a layered dielectric (after Komsa and Pasquarello, Phys. Rev. Lett. 110, 095505, 2013), whose permittivity is the slab's own answer to a field in r²SCAN. With a hole the bands' fillings are held, with few or no empty bands, so VASP's warnings of too few bands and of their order are expected. The energy is minimised until a step gains under 3 meV, or for at most 16 steps (twice, if those still gain over 30), in PBEsol from the ground state's orbitals, and then in each other functional from the last one's. That aims at the state which grows out of the ground state, though where the hole pulls an empty level down, electrons can drift into it. Charges are Bader's, from critic2, and count the hole's own. They're only a rough guide to a shift, since a hole makes its atom's basin swell, and the border between two atoms of one element moves easily. So a species' gain of Bader electrons overstates what the hole draws from the slab, most of all where its atom is bonded to the surface. A bond here is a distance within about 0.4 Å of the sum of two covalent radii.", "scale": "The calculation gives only differences, so each functional is made to match one measured line of each element, which no shift depends on: F 1s at 694.31 eV in HF gas (as given by Beach, 1985); C 1s at 290.84 eV in CH4 gas (as given by Wang and Chong, 2025); O 1s at 539.9 eV in H2O gas (as given by Ozaki et al., 2016); Si 2p3/2 at 107.1 eV in SiH4 gas (our estimate from the 107.3 eV that Ozaki et al., 2016 give for Si 2p, which we take for the doublet's centre).", "known_errors": "Our lab check was on OH, water and small molecules on oxides, half of them on TiO₂. r²SCAN missed 14 measured shifts between two lines of one element in one sample by 0.30 eV on average, or 11% of their mean size (HSE06 by 0.31 eV and PBEsol by 0.29 eV), and by 1.1 at most, and had the right sign in 14 of the 14 of 0.2 eV or more. It missed 4 distances between lines of unlike elements by 0.34 eV on average, or 0.16% (HSE06 by 0.26 eV and PBEsol by 0.53 eV), and by 0.5 at most. That met our own marks. It had no case like this one, with such a species on this sort of substrate, so these values' errors may be larger. On the molecules by which we chose the PAW files, r²SCAN's shifts differed on average from those of all-electron PySCF, whose whole core relaxes, by 0.03 eV for F (3%; 8 molecules; 0.01 eV in the final-state part alone), 0.05 eV for C (1%; 10 molecules; 0.03 eV in the final-state part alone), 0.03 eV for O (2%; 8 molecules; 0.05 eV in the final-state part alone) and 0.18 eV for Si (7%; 6 molecules; 0.11 eV in the final-state part alone). In tests on a few insulators and semiconductors, a line moved by 0.03 eV on average and 0.16 at most with the holes twice as far apart, at the same coverage (21 holes, in PBEsol); by 0.03 eV on average and 0.10 at most with a thicker slab (9 holes, in PBEsol); by 0.01 eV on average and 0.08 at most with a finer k-mesh (15 holes, in PBEsol); by 0.03 eV on average and 0.13 at most with a cutoff of 600 eV and exact projectors (9 holes, in r²SCAN). Between our thin slabs of one compound, the distance of the substrate's own lines from each other varies by up to about 0.4 eV (0.7 in SrTiO₃). No shift of a surface species from a free molecule was checked against measurements, and such a one also has the error of the face's vacuum level. The lines are for this coverage, and include the field of the species in the other cells. In three PBEsol tests outside metals, a quarter of the coverage moved a line by 0.14 to 0.37 eV, or 14 to 27% of the species' change to the vacuum level. A line also depends on its structure: bonds 0.02 Å shorter moved one molecule's Hf 4f by 0.22 eV.", "substrate": {"about": "Its own lines are of a hole on one atom near the clean slab's middle, which is only 5 Å under its outermost atoms, moved by their initial-state shifts to the mean of that element's atoms there.", "binding_energy_eV": {"Si 2p3/2": {"r²SCAN": 108.86, "HSE06": 108.91, "PBEsol": 108.59}, "O 1s": {"r²SCAN": 538.2, "HSE06": 538.17, "PBEsol": 538.16}}, "standard_deviation_of_those_atoms'_levels_in_r²SCAN_eV": {"Si": 0.18, "O": 0.16}, "electronic_permittivity_in_the_slab's_middle_in_r²SCAN": 2.3, "change_of_the_vacuum_level_from_the_clean_face's_in_r²SCAN_eV": 0.01}, "lines": [{"line": "F 1s", "atom": "F1", "which_is": "F in C4F6 (which has no bond to the surface), bonded to C", "atoms_like_it_with_itself": 2, "bond_lengths_ang": {"C": [1.36]}, "height_over_the_clean_face's_outermost_heavy_atom_ang": 0.1, "binding_energy_eV": {"r²SCAN": 693.05, "HSE06": 693.09, "PBEsol": 692.97}, "shifts": [{"from": "free C4F6's F bonded to C (the mean of 2 such atoms, at 693.71 eV in r²SCAN)", "eV": {"r²SCAN": -0.67, "HSE06": -0.67, "PBEsol": -0.73}, "initial-state_part_in_r²SCAN_eV": 0.18, "final-state_part_in_r²SCAN_eV": -0.85}], "in_r²SCAN": {"bader_charge_without_and_with_the_hole_e": [-0.66, 0.06], "species'_gain_of_bader_electrons_with_the_hole": 0.04, "range_of_the_like_atoms'_initial-state_shifts_from_this_one_eV": [0.0, 0.32], "correction_for_the_hole's_images_already_included_eV": 2.31}}, {"line": "F 1s", "atom": "F2", "which_is": "F in C4F6 (which has no bond to the surface), bonded to C", "atoms_like_it_with_itself": 4, "bond_lengths_ang": {"C": [1.31]}, "height_over_the_clean_face's_outermost_heavy_atom_ang": -2.1, "binding_energy_eV": {"r²SCAN": 693.99, "HSE06": 694.02, "PBEsol": 693.89}, "shifts": [{"from": "free C4F6's F bonded to C (the mean of 4 such atoms, at 694.78 eV in r²SCAN)", "eV": {"r²SCAN": -0.78, "HSE06": -0.81, "PBEsol": -0.87}, "initial-state_part_in_r²SCAN_eV": 0.04, "final-state_part_in_r²SCAN_eV": -0.82}], "in_r²SCAN": {"bader_charge_without_and_with_the_hole_e": [-0.66, 0.06], "species'_gain_of_bader_electrons_with_the_hole": 0.04, "range_of_the_like_atoms'_initial-state_shifts_from_this_one_eV": [-0.05, 0.07], "correction_for_the_hole's_images_already_included_eV": 2.2}}, {"line": "C 1s", "atom": "C3", "which_is": "C in C4F6 (which has no bond to the surface), bonded to 2 F and C", "atoms_like_it_with_itself": 2, "bond_lengths_ang": {"F": [1.3, 1.31], "C": [1.33]}, "height_over_the_clean_face's_outermost_heavy_atom_ang": -1.3, "binding_energy_eV": {"r²SCAN": 295.46, "HSE06": 295.64, "PBEsol": 295.27}, "shifts": [{"from": "free C4F6's C bonded to 2 F and C", "eV": {"r²SCAN": -0.63, "HSE06": -0.63, "PBEsol": -0.7}, "initial-state_part_in_r²SCAN_eV": 0.14, "final-state_part_in_r²SCAN_eV": -0.77}], "in_r²SCAN": {"bader_charge_without_and_with_the_hole_e": [1.29, 0.3], "species'_gain_of_bader_electrons_with_the_hole": 0.06, "range_of_the_like_atoms'_initial-state_shifts_from_this_one_eV": [0.0, 0.09], "correction_for_the_hole's_images_already_included_eV": 2.25}}, {"line": "C 1s", "atom": "C4", "which_is": "C in C4F6 (which has no bond to the surface), bonded to 2 C and F", "atoms_like_it_with_itself": 2, "bond_lengths_ang": {"C": [1.33, 1.43], "F": [1.36]}, "height_over_the_clean_face's_outermost_heavy_atom_ang": -0.6, "binding_energy_eV": {"r²SCAN": 293.4, "HSE06": 293.56, "PBEsol": 293.29}, "shifts": [{"from": "free C4F6's C bonded to 2 C and F", "eV": {"r²SCAN": -0.76, "HSE06": -0.77, "PBEsol": -0.81}, "initial-state_part_in_r²SCAN_eV": 0.04, "final-state_part_in_r²SCAN_eV": -0.8}], "in_r²SCAN": {"bader_charge_without_and_with_the_hole_e": [0.69, -0.54], "species'_gain_of_bader_electrons_with_the_hole": 0.05, "range_of_the_like_atoms'_initial-state_shifts_from_this_one_eV": [0.0, 0.09], "correction_for_the_hole's_images_already_included_eV": 2.25}}], "agreement_of_the_functionals": {"shifts_whose_sign_they_agree_on": 4, "shifts_whose_sign_they_disagree_on": 0, "their_mean_span": "0.07 eV, or 9% of the shifts' mean size"}, "structure": {"about": "In Å, with z along the outward normal. The atoms with lines are numbered, and the rest of the species and the slab's nearest atoms follow.", "cell_ang": [[12.048, 0.0, 0.0], [-0.184, 12.041, 0.0], [0.0, 0.0, 21.0]], "atoms": ["F1 0.00 0.00 0.00", "F2 2.42 -1.34 -2.21", "C3 1.74 -0.55 -1.41", "C4 0.66 -0.93 -0.73", "F 0.15 -4.56 -0.48", "C 0.70 -3.38 -0.39", "F 1.93 -3.43 0.06", "C 0.09 -2.25 -0.73", "F -1.22 -2.34 -1.11", "F 2.25 0.65 -1.35", "H -2.50 -1.02 -0.52", "O -3.19 -0.34 -0.50", "O 3.97 -4.91 -1.39", "O 4.89 1.78 -0.94", "O 4.89 -2.88 -2.82", "O -0.53 -1.06 -3.72", "O -0.29 1.54 -2.64", "O 0.70 -6.07 -3.06", "O -3.06 -4.71 -0.56", "O -2.09 2.10 -0.91", "O 5.03 -2.87 -0.16", "H 4.81 2.72 -1.19", "O -3.57 -3.81 -2.91", "O -0.29 -3.73 -4.10", "H -3.16 -5.29 0.20", "O 1.88 1.38 -4.75", "O 2.51 -7.00 -1.39", "H 5.30 -1.93 -0.27", "Si -0.94 -2.34 -4.66", "O 4.15 2.35 -3.84", "Si 5.13 -3.78 -1.46", "Si -3.09 0.94 -1.49", "Si -1.08 2.81 -1.96"]}, "run_times": ["the ground state of a slab in VASP, in PBEsol and then r²SCAN and then HSE06, with its answer to a field (111 atoms): 760 s on 16 vCPUs (AMD EPYC).", "a core hole of a slab in VASP, in PBEsol and then r²SCAN and then HSE06, 4 runs (111 atoms): 534 to 872 s each on 16 vCPUs (AMD EPYC, Intel Xeon)."]}